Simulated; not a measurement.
{"formula": "BeSnSb2", "space_group": "I-42d", "property": "surface energy and band edges", "of": {"face": "(1 0 1)", "termination": "half a plane of Sb, with Be at 0.68 Å beneath it as cut"}, "method": {"name": "r²SCAN+rVV10 on a slab, with HSE06 for the band edges that are marked so", "program": "dft", "known_error": "In our tests on ten faces, ionisation energies were on average 0.4 eV off in HSE06 and 0.8 in r²SCAN, and up to 1.1 and 1.7 too low (MgO), and seven faces' affinities 0.3 and 0.4 eV off on average, and up to 0.9 and 1.2; the surface energy is untested."}, "notes": ["The cut leaves half of one plane on each side, and a face that ends in a whole plane can have very different values.", "The cut breaks 7.3 Be–Sb (2.46 Å) and 2.4 Sn–Sb (2.82 Å) bonds per nm², for the two new faces together.", "The slab is bare and stoichiometric. A learned potential (PET-OMat) chose its cut and starting positions, from which r²SCAN+rVV10 relaxed it, with its middle held. A reconstruction may have been missed.", "The remaining notes are on the crystal's structure and ground state.", "With spin–orbit coupling a gap in r²SCAN+rVV10 is usually too narrow, so it needn't be nearer the real one than the gap without."], "caution": "Some of these results are doubtful; see the notes after them.", "structure": {"cell": {"a": 6.054, "c": 12.141}, "sites": [["Be", "4a", 0, 0, 0], ["Sn", "4b", 0, 0, 0.5], ["Sb", "8d", 0.1978, 0.25, 0.125]], "relaxed_in": "r²SCAN+rVV10", "starting_structure": "a calculated one, made by putting other elements into a structure from the Materials Project or the Crystallography Open Database and relaxing it with the learned potential PET-OMat", "slab": {"atoms": 64, "thickness_A": 21.7, "surface_cell": {"a": 6.05, "b": 13.57, "gamma": 90.0}}}, "values": {"surface_energy_J_per_m2": 0.85, "ionisation_energy_eV": 4.37, "electron_affinity_eV": 4.13, "ionisation_energy_hse06_eV": 4.46, "electron_affinity_hse06_eV": 3.9, "gap_at_face_eV": 0.23, "tensile_surface_stress_averaged_over_directions_N_per_m": 2.0, "outer_atoms_move_out_from_slab_middle_A": {"Sb": -0.09}}, "ground_state": {"method": "r²SCAN+rVV10", "program": "dft", "energy_above_hull_meV_per_atom": 0, "magnetic_order": "none"}, "notes_on_the_results": {"notes": ["Relaxing forms new Be–Sn bonds of 2.66 Å.", "It moves Be atoms by up to 1.4 Å, so the values are of a face that has rearranged, and may no longer end as it was cut.", "The values leave out spin–orbit coupling, which takes the crystal's gap from 0.23 to 0.00 eV, and can move both band edges. If it inverts the bands, the real face may have states that cross the gap.", "Another cut of this face gives 0.96 J/m², as the mean of its two sides.", "Another cut of this face gives 0.89 J/m².", "The remaining notes are on the crystal's structure and ground state.", "In r²SCAN+rVV10, a gap as narrow as this crystal's is often half the real one, or less."]}, "run_times": {"this_property": ["The learned potential PET-OMat, first guess at the structure, which DFT may not use (8 atoms): 11 s on 4 vCPUs (AMD EPYC).", "The learned potential PET-OMat, screening and relaxations of candidate slabs, 4 runs (at most 128 atoms): from 49 s (1 face) to 3.6 min (13 faces) on 16 vCPUs, summing to 6.6 min.", "r²SCAN+rVV10 single point, 32 runs: from 15 s (16 atoms, 90 k-points) to 3.6 min (64 atoms, 40 k-points, cell with vacuum) on 16 vCPUs, summing to 37 min.", "r²SCAN+rVV10 single point, 4 runs: from 9 s (8 atoms, 128 k-points) to 38 s (16 atoms, 105 k-points) on 4 vCPUs (AMD EPYC), summing to 93 s.", "r²SCAN+rVV10 relaxation in a fixed cell, 13 runs (cell with vacuum): from 23 s (24 atoms, 9 k-points, 4 steps) to 3.6 min (64 atoms, 20 k-points, 5 steps) on 16 vCPUs, summing to 23 min.", "r²SCAN+rVV10 single point with band energies, 5 runs (cell with vacuum): from 61 s (40 atoms, 16 k-points, bands at 20 k-points) to 3.0 min (64 atoms, 15 k-points, bands at 14 k-points) on 16 vCPUs (AMD EPYC), summing to 10 min.", "r²SCAN+rVV10 single point with band energies (8 atoms, 75 k-points, bands at 1 k-point): 5 s on 4 vCPUs (AMD EPYC).", "HSE06 single point with band energies, 2 runs (8 atoms, 75 k-points): 20 s (bands at 2 k-points) and 21 s (bands at 3 k-points) on 16 vCPUs (AMD EPYC).", "HSE06 single point, 4 runs (cell with vacuum): from 5.3 min (24 atoms, 9 k-points) to 55 min (48 atoms, 6 k-points) on 16 vCPUs (AMD EPYC), summing to 2.4 h.", "HSE06 single point, 2 runs (48 atoms, 6 k-points, cell with vacuum): 36 to 37 min each on 32 vCPUs (AMD EPYC).", "Together these used 98 vCPU-hours.", "These runs were for 8 cuts of its faces together."]}}